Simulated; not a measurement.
{"step": "SiH3F* → SiH3* + F*", "face": "Rh(111)", "about": "Part of a network of reactions for the thermal atomic layer deposition of Rh on itself. The slab was cut from the crystal at rev-vdW-DF2's lattice (a = 3.811 Å), and is 6.6 Å thick, with its lowest 50% of atoms held. In rev-vdW-DF2's tests of this slab with Cl, CO and an adatom, a finer k-mesh than the energies' moved an energy of adsorption by up to 0.01 eV (0.6%), a wider cell (where the site was the same) by 0.04 eV (2.1%), and more held layers by 0.06 eV (3.0%), where the percentages are of those energies' mean size. The clean slab has no moment in rev-vdW-DF2, but r²SCAN+rVV10 has a magnetic state that is 3 meV an atom lower, which isn't used.", "method": "Plane-wave PAW DFT in our DFT code. rev-vdW-DF2 made the structures and vibrations, from starts that learned potentials proposed, and r²SCAN+rVV10, optB88-vdW and RPBE are single points on those structures. optB88-vdW is close kin to rev-vdW-DF2, so their agreement shows little, and RPBE has no dispersion, so it binds large fragments too weakly. A star marks what is adsorbed. Each fragment is alone in its cell on a clean face, where a film that grows is crowded and rough. Energies are electronic, with no zero-point energy unless they say so. The slab is Rh64, with its lowest 32 atoms held, in a cell of 1.01 nm² by 25 Å, with a dipole correction. Its k-mesh is 2×2 shifted for structures and 3×3 shifted for energies, which are extrapolated from a Gaussian smearing of 0.2 eV. Each energy had a search for lower electronic states. rev-vdW-DF2's also tested for a magnet, and the other methods have spin only where it found one. Wavenumbers are with the slab held still, so by the reduced mass the stretch of a bond to one of its atoms is too low, by up to about half where that atom is much the lighter. Reactants and products are each at their lowest found, and apart, from runs that aren't among those timed here. For a metal complex that any cycle doses, a whole silane, H2, O2, O3 and N2O, that is only among the forms in which it lands from the gas. Free molecules and solids were relaxed in rev-vdW-DF2 too, in cells and meshes of their own, and each method has one cutoff for them and the slab. Atoms count as bonded within 1.22 times the sum of their covalent radii plus 0.1 Å, and hollows of different stacking aren't told apart.", "search": "The learned potential PET-MAD began 36 scans and 80 guesses with the bonds half made, and refined the lowest. Another learned potential climbed from 32 copies of the lowest tops. DFT tried 2 of the lowest paths, and a lower one may exist. Moves between sites and conformers are taken to be faster than the step. One calculator jumped between all these structures, which is the likely cause of any warning on its trajectory's energy.", "known_errors": ["Against 15 barriers of small molecules on Ru, Rh, Ir and NiAl, derived from measurements (three are those of functionals that match molecular beams, one of them RPBE), the mean absolute error was 0.41 eV (46% of the mean size) in rev-vdW-DF2, 0.50 (55%) in r²SCAN+rVV10, 0.35 (39%) in optB88-vdW and 0.16 (18%) in RPBE. On average rev-vdW-DF2 put the 7 from the gas 0.56 eV (77%) too low, the 5 splittings on the surface 0.29 eV (31%) too low and the 3 recombinations 0.28 eV (22%) too high. In rev-vdW-DF2, 29 differences between them of over 0.2 eV (0.87 on average) were 58% off, and 86% had the right sign. So rev-vdW-DF2 missed our pass mark (0.2 eV and 25%, with differences under 50% off and 85% right in sign). RPBE met it. Trends between faces are barely tested. No measured case had a halogen, a precursor or a large ligand, or was on Mo or a silicide.", "A random 162 steps were searched again on PET-MAD alone, about three times as hard and from another seed. In rev-vdW-DF2 its top was over 0.1 eV lower (about 14% of a typical barrier) in 24, and that much higher in 11. Only 10 of the lower ones were converged saddles that lead to the products, and those were at most 0.5 eV lower.", "As a test of the program alone, VASP made r²SCAN+rVV10 single points on the same structures for 1099 steps of smaller fragments without spin. Its barriers differed from our DFT code's by a mean 0.004 eV (0.6% of their mean size), and by at most 0.03."], "outcome": "On the lowest proposed path DFT couldn't converge this step's saddle, so the barrier is only an estimate, which may be too high or too low. The top is no stationary point: DFT relaxed it with its reacting coordinates held where PET-MAD's path was highest, and with springs on any other bond within the adsorbate that was about to part. Its distances from the slab were held too, as a first relaxation slid away from that point or was otherwise unsound. ", "in_rev-vdW-DF2": {"apart": {"F*": "F to 3 Rh"}, "at_the_top": {"bonds_to_the_slab_Å": "none, and the nearest contact is 2.98 Å", "own_bonds_Å": {"F1–Si2": 1.62, "Si2–H3": 1.49, "Si2–H4": 1.49, "Si2–H5": 1.49}, "bader_charge_e": -0.03, "bader_charges_e": {"F1": -0.88, "Si2": 2.82, "H3": -0.66, "H4": -0.66, "H5": -0.66}, "work_function_eV": {"clean": 5.43, "with_it": 4.95}, "largest_move_of_a_slab_atom_Å": 0.01, "wavenumbers_cm-1": "45i 35i 22 29 60 76 695 700 820 933 937 951 2179 2190 2193", "structure_Å": "F1 0.00 0.00 2.82; Si2 0.75 -0.54 4.14; H3 -0.01 -1.71 4.65; H4 2.14 -0.92 3.76; H5 0.75 0.57 5.14"}}, "notes": ["SiH3F* has no energy, as it relaxed to SiF* + 3 H*.", "SiH3* has no energy, as it relaxed to 3 H* + Si*."], "doubts": ["Some of these results are doubtful; see the notes after them."], "notes_on_the_results": {"doubts": ["On PET-MAD the molecule broke as it landed in 39 of 40 tries, so it probably also has a faster way to split than this one."]}, "run_times": ["a search for a fragment's poses with the learned potential PET-MAD (69 atoms): 271 s on 16 vCPUs (AMD EPYC).", "a search for a step's saddles with the learned potential PET-MAD (69 atoms): 5,093 s on 16 vCPUs (Intel Xeon).", "rev-vdW-DF2 search for a saddle and its ends in our DFT code, with the learned potential PET-MAD choosing the steps (69 atoms): 930 s on 16 vCPUs (AMD EPYC).", "rev-vdW-DF2 relaxation of a slab in our DFT code (64 atoms): 27 s on 16 vCPUs (AMD EPYC).", "rev-vdW-DF2 single point on a slab in our DFT code, with a search for lower electronic states, 3 runs (64 to 69 atoms): 18 to 279 s each on 16 vCPUs (AMD EPYC).", "r²SCAN+rVV10 single point on a slab in our DFT code, with a search for lower electronic states, 2 runs (64 to 69 atoms): 101 to 156 s each on 16 vCPUs (AMD EPYC).", "optB88-vdW single point on a slab in our DFT code, with a search for lower electronic states, 2 runs (64 to 69 atoms): 40 to 68 s each on 16 vCPUs (AMD EPYC).", "RPBE single point on a slab in our DFT code, with a search for lower electronic states, 2 runs (64 to 69 atoms): 29 to 136 s each on 16 vCPUs (AMD EPYC, Intel Xeon).", "searches for saddles and their ends with a learned potential, and not DFT (69 atoms): 30 s on one shared H100.", "rev-vdW-DF2 relaxation of a held top in our DFT code, with the learned potential PET-MAD choosing the steps (69 atoms): 82 s on 16 vCPUs (AMD EPYC).", "rev-vdW-DF2 force constants of an adsorbate by finite differences in our DFT code (69 atoms): 372 s on 16 vCPUs (AMD EPYC)."]}